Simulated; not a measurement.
{"formula": "Ca2Au3Sn", "space_group": "Fmmm", "property": "orbital make-up of the electronic states", "method": {"name": "r²SCAN, with Löwdin's projections of the states", "program": "our DFT code", "known_error": "In our tests on 61 crystals, our DFT code and VASP agreed within 0.05 eV on a centre and 1 point on a share nine times in ten, but another choice of orbitals often changes a share by 10 to 60% of itself, and typically moves a centre by 0.1 eV, or by 0.3 for an early metal's d and 0.7 for a metal's p."}, "notes": ["Our DFT code projects the states on free atoms' orbitals, made orthogonal by Löwdin's method, and our own script averages over energy, so counts and shares are approximate.", "A shell's centre is the mean energy of the middle 80% of its filled states, over all its element's atoms, and its marks are the means around their 10% and 90% points. Its count includes its share of the bonds, so a formally empty shell has one too.", "Energies are from the Fermi level, and states are counted down to −12 eV, or −17 for Sn 5s and Sn 5p. A shell may have gaps between its marks, so its centre is a mean and needn't be a level. Weight in a distant band can pull a mark far out, and the centre too.", "Densities of states are of both spins, and are converged to about 5%, except beside narrow peaks and in dips. Those at the Fermi level are averaged over about 0.1 eV, so beside a steep edge they take in its tail.", "The rest of the states lies in shells that aren't named, such as most elements' outer s, or in no orbital, as between the atoms. Most metals' empty p shells aren't projected on, so their neighbours' counts and shares take in part of that weight.", "The empty d shell of Ca is projected on for the shares, and not for the counts.", "The d shell of Ca is wide enough to take in part of the neighbours' states, so its weight at the Fermi level can be too high.", "These states are calculated without spin–orbit coupling, which would split Au 5d and Sn 5p."], "structure": {"cell": {"a": 7.226, "b": 9.443, "c": 16.425}, "sites": [["Ca", "8f", 0.25, 0.25, 0.25], ["Ca", "8g", 0.2379, 0, 0], ["Au", "8i", 0, 0, 0.1681], ["Au", "16m", 0, 0.248, 0.4165], ["Sn", "8i", 0, 0, 0.3346]], "relaxed_in": "r²SCAN", "starting_structure": "a calculated one from the Alexandria database"}, "values": {"filled_shells": {"Au 5d": {"electrons_per_atom": 9.8, "centre_eV": -4.52, "lower_mark_eV": -5.7, "upper_mark_eV": -3.2}, "Sn 5s": {"electrons_per_atom": 1.7, "centre_eV": -7.44, "lower_mark_eV": -8.9, "upper_mark_eV": -2.1}, "Sn 5p": {"electrons_per_atom": 3.5, "centre_eV": -2.54, "lower_mark_eV": -5.6, "upper_mark_eV": -0.4}}, "states_at_the_fermi_level_per_eV_per_atom": 0.28, "mean_states_per_eV_per_atom_in_ranges_from_the_fermi_level": {"−1.5 to 0 eV": 0.4, "−0.3 to 0 eV": 0.3, "0 to 0.3 eV": 0.41, "0 to 1.5 eV": 0.38}, "shares_at_the_fermi_level_percent": {"Sn 5p": 33, "Ca 3d": 26, "Au 5d": 10, "Sn 5s": 2, "the rest": 29}, "states_at_the_fermi_level_per_eV_per_atom_of_its_element": {"Ca 3d": 0.22, "Au 5d": 0.058, "Sn 5s": 0.037, "Sn 5p": 0.56}}, "ground_state": {"method": "r²SCAN", "program": "our DFT code", "energy_above_hull_meV_per_atom": 58, "magnetic_order": "none"}, "notes_on_the_results": {"notes": ["Within 1.5 eV of the Fermi level the density of states, per eV and atom and averaged over about 0.1 eV, is highest (0.63) at +0.35 eV. It stays above half of that from +0.08 to +0.88 eV. Within 1.5 eV of the Fermi level it is lowest (0.22) at +1.20 eV."]}, "run_times": {"this_property": ["Our DFT code, r²SCAN single point with density of states, 2 runs (12 atoms, 7×7×7 k-mesh, 12×12×12 k-mesh for the density of states): 75 to 80 s each on 16 vCPUs (Intel Xeon).", "Of these, the runs added for the analysis of the shells (methods run: r²SCAN) used 20 vCPU-minutes.", "Of these, the runs added for the analysis of the Fermi level (methods run: r²SCAN) used 21 vCPU-minutes.", "A calculation may also rest on runs that weren't added for it."]}}